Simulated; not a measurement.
{"formula": "Sc4PtGa3", "space_group": "P4/mmm", "property": "relaxed structure and formation energy", "method": {"name": "r²SCAN", "program": "dft", "known_error": "On alloys and other crystals with few anions or none in our tests, it missed measured formation enthalpies by 0.05 eV per atom and volumes by 1.5% on average. Its competing phases and elements may have used any of our builds. Put on one zero, their energies agreed within 0.13 meV per atom in nine of ten, but about one magnetic run in fifty ended in another state."}, "notes": ["A learned potential took the relaxation's first steps, and DFT finished it. No distortion of lower symmetry was looked for, except any that an order of spins or orbitals brings, so the crystal may be unstable against one.", "The values with spin–orbit coupling rest on a further run, with no atom moved. All the others leave it out.", "The hull is built from a list of measured and predicted phases of these elements, in the same method. Most of those were relaxed by a learned potential and then loosely by DFT, which in a few left the potential's cell as it was.", "In our tests the cohesive energies of 22 transition metals missed by 0.4 eV per atom on average, and a compound carries its elements' errors in proportion.", "The states at the Fermi level are averaged over about 0.1 eV.", "A label such as Sc1 counts that element's sites, in the structure's order.", "The formation energy is relative to hcp Sc (ferromagnetic in r²SCAN, unlike the real metal; the moments lower that metal by about 40 meV per Sc atom), fcc Pt and α-Ga."], "values": {"formation_energy_eV_per_atom": -0.814, "energy_above_hull_meV_per_atom": 47, "cohesive_energy_eV_per_atom": 4.6, "band_gap_eV": 0.0, "states_at_fermi_level_per_eV_per_atom": 0.36, "unenhanced_sommerfeld_coefficient_mJ_per_K2_per_mol_of_atoms": 0.84, "density_g_per_cm3": 6.58, "volume_Å3_per_atom": 18.42, "magnetic_order": "none", "formation_energy_with_spin_orbit_eV_per_atom": -0.808, "band_gap_with_spin_orbit_eV": 0.0, "states_at_fermi_level_with_spin_orbit_per_eV_per_atom": 0.35, "dimensions_of_bonding": 3, "is_polar": false, "nearest_neighbours_Å": {"Sc–Pt": 2.84, "Sc–Ga": 2.89}, "neighbours": {"Sc1": "4 Pt at 2.84 Å, 4 Ga at 2.90 Å and 6 Sc (1 at 3.14, 1 at 3.33 and 4 at 3.35 Å)", "Sc2": "8 Ga (4 at 2.89 and 4 at 2.90 Å) and 6 Sc (1 at 3.33 and 5 at 3.35 Å)", "Pt": "8 Sc at 2.84 Å and 2 Ga at 3.24 Å", "Ga1": "8 Sc at 2.90 Å and 6 Ga (2 at 3.33 and 4 at 3.35 Å)", "Ga2": "8 Sc (4 at 2.89 and 4 at 2.90 Å), 1 Pt at 3.24 Å and 5 Ga (1 at 3.33 and 4 at 3.35 Å)"}, "shortest_distances_of_other_pairs_Å": {"Pt–Pt": 3.35}, "lowest_mixture_of_other_formulas": [{"formula": "ScGa", "space_group": "Cmcm", "share_of_atoms": 0.5, "formation_energy_eV_per_atom": -0.683, "structure_is_from": "the Materials Project"}, {"formula": "Sc2PtGa", "space_group": "P2_1/m", "share_of_atoms": 0.5, "formation_energy_eV_per_atom": -1.037, "structure_is_by_analogy": true}], "energy_above_that_mixture_meV_per_atom": 47}, "structure": {"cell": {"a": 3.349, "c": 13.139}, "sites": [["Sc", "2g", 0, 0, 0.1193], ["Sc", "2g", 0, 0, 0.3727], ["Pt", "1c", 0.5, 0.5, 0], ["Ga", "1d", 0.5, 0.5, 0.5], ["Ga", "2h", 0.5, 0.5, 0.2468]], "relaxed_in": "r²SCAN", "before_relaxation": {"source": "a calculated one from the Alexandria database", "space_group": "P4/mmm", "cell": {"a": 3.345, "c": 13.361}, "sites": [["Sc", "2g", 0, 0, 0.1194], ["Sc", "2g", 0, 0, 0.3725], ["Pt", "1c", 0.5, 0.5, 0], ["Ga", "1d", 0.5, 0.5, 0.5], ["Ga", "2h", 0.5, 0.5, 0.2466]]}}, "notes_on_the_results": {"notes": ["Another structure of this formula, one from OQMD in space group Pmm2, lies 26 meV per atom below the crystal. That structure has a formation energy of −0.840 eV per atom and 19.3 Å³ per atom, and is listed with 8 atoms in its primitive cell. On its own mesh of k-points, that structure's gap is zero in r²SCAN.", "No lower state came from starting with parallel or opposed spins."]}, "run_times": {"relaxation_and_ground_state": ["The learned potential PET-MAD, first guess at the structure, which DFT may not use (8 atoms): 9 s on 4 vCPUs (AMD EPYC).", "r²SCAN single point, 10 runs: from 10 s (8 atoms, 256 k-points, light settings) to 60 s (16 atoms, 128 k-points, spin-polarised, light settings) on 4 vCPUs (Intel Xeon), summing to 4.7 min.", "r²SCAN single point (16 atoms, 128 k-points, spin-polarised, light settings): 25 s on 16 vCPUs (Intel Xeon).", "r²SCAN relaxation (8 atoms, 256 k-points, 6 steps): 41 s on 4 vCPUs (Intel Xeon).", "r²SCAN single point with band energies (8 atoms, 288 k-points, bands at 169 k-points): 32 s on 4 vCPUs (Intel Xeon).", "r²SCAN single point with density of states (8 atoms, 144 k-points, 1,152-point k-mesh for the density of states): 18 s on 4 vCPUs (Intel Xeon).", "r²SCAN+SOC single point with density of states (8 atoms, 144 k-points, 1,152-point k-mesh for the density of states): 26 s on 16 vCPUs (Intel Xeon).", "Together these used 39 vCPU-minutes."]}}